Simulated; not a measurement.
{"formula": "BaAcAlSe4", "space_group": "P2_1/m", "property": "Bader charges", "method": {"name": "r²SCAN+rVV10, with Bader's analysis of the density", "program": "our DFT code", "known_error": "In our tests on over 100 crystals, our DFT code's and VASP's mean charges of an element differed by 0.01 e in the median, and by about 0.3 e at most, in perchlorates, where our DFT code's match a calculation with all the electrons."}, "notes": ["A Bader charge is not an oxidation state: in a salt it's usually smaller, and in an alloy it also counts how the atoms share the space.", "Our own script averages the atoms' charges, and gives any maximum of the density on a bond between two like atoms of a non-metal or metalloid to those atoms.", "The values leave out spin–orbit coupling.", "The remaining notes are on the crystal's structure and ground state.", "The gap in r²SCAN+rVV10 is typically 20 to 30% too narrow, by our tests."], "values": {"mean_charges_e": {"Ba": 1.5, "Al": 2.24, "Ac": 2.03, "Se": -1.44}, "mean_basin_volumes_Å3": {"Ba": 28.0, "Al": 5.7, "Ac": 25.4, "Se": 37.3}}, "structure": {"cell": {"a": 7.009, "b": 7.013, "c": 8.909, "beta": 108.11}, "sites": [["Ba", "2e", 0.233, 0.25, 0.4322], ["Al", "2e", 0.7196, 0.25, 0.8048], ["Ac", "2e", 0.2725, 0.25, 0.9459], ["Se", "2e", 0.9056, 0.25, 0.0778], ["Se", "2e", 0.915, 0.25, 0.6316], ["Se", "4f", 0.4917, 0.5084, 0.7537]], "relaxed_in": "r²SCAN+rVV10", "starting_structure": "a calculated one from the Alexandria database"}, "ground_state": {"method": "r²SCAN+rVV10", "program": "our DFT code", "energy_above_hull_meV_per_atom": 8, "magnetic_order": "none"}, "run_times": {"this_property": ["Our DFT code, r²SCAN+rVV10 single point with Bader charges (14 atoms, 96 k-points): 46 s on 16 vCPUs (Intel Xeon)."]}}